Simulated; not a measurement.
{"formula": "C8H8N2O3", "space_group": "P-1", "property": "spin–orbit splittings at the band edges", "method": {"name": "r²SCAN with spin–orbit coupling", "program": "dft", "known_error": "In our tests on 11 semiconductors with no atom heavier than tellurium, r²SCAN's split-off energies were typically 5% under the measured ones (in Carrier and Wei, arXiv:cond-mat/0403409), while its gaps are usually too narrow, and its spin splittings have had only one test against measurement (Sakano et al., arXiv:1205.3005)."}, "notes": ["The bands, and so the gap, were made self-consistent with spin–orbit coupling, with no atom moved.", "The crystal has an inversion, which with time reversal keeps every level twofold, so no band's spins are split.", "Coordinates of k are in the reciprocal axes of the conventional cell.", "The remaining notes are on the crystal's structure and ground state.", "In a crystal of molecules, the gap in r²SCAN+rVV10 was typically 35 to 45% narrower than by G₀W₀ in our tests."], "values": {"r²SCAN_gap_without_the_coupling_eV": 3.21, "r²SCAN_gap_with_the_coupling_eV": 3.21, "valence_top_at": "zone-boundary point k = (0.5, 0, 0.5)", "conduction_bottom_at": "zone-boundary point k = (0, 0.5, 0)", "valence_spin_splitting_meV": 0, "valence_spin_splitting_coefficient_α_eV_Å": 0, "conduction_spin_splitting_meV": 0, "conduction_spin_splitting_coefficient_α_eV_Å": 0}, "structure": {"cell": {"a": 4.417, "b": 8.608, "c": 10.603, "alpha": 70.96, "beta": 87.37, "gamma": 89.64}, "sites": [["C", "2i", 0.0113, 0.2345, 0.1542], ["C", "2i", 0.0857, 0.2171, 0.2854], ["C", "2i", 0.135, 0.1331, 0.0867], ["C", "2i", 0.25, 0.5864, 0.7774], ["C", "2i", 0.2899, 0.0996, 0.354], ["C", "2i", 0.3342, 0.0144, 0.1563], ["C", "2i", 0.413, -0.0011, 0.287], ["C", "2i", 0.4766, 0.4578, 0.7729], ["H", "2i", 0.0696, 0.6564, 0.5804], ["H", "2i", 0.0742, 0.1466, -0.0142], ["H", "2i", 0.1723, 0.3672, 0.5921], ["H", "2i", 0.1779, 0.658, 0.3826], ["H", "2i", 0.3023, 0.6032, 0.971], ["H", "2i", 0.3427, 0.0889, 0.4551], ["H", "2i", 0.43, 0.9284, 0.1105], ["H", "2i", 0.4267, 0.0955, 0.6651], ["O", "2i", 0.0006, 0.6893, 0.4282], ["O", "2i", 0.3682, 0.5994, 0.1272], ["O", "2i", 0.4921, 0.4244, 0.6661], ["N", "2i", 0.0807, 0.669, 0.6765], ["N", "2i", 0.1982, 0.6416, 0.8804]], "relaxed_in": "r²SCAN+rVV10", "starting_structure": "a measured one from the Crystallography Open Database"}, "ground_state": {"method": "r²SCAN+rVV10", "program": "dft", "energy_above_hull_meV_per_atom": 156, "magnetic_order": "none"}, "notes_on_the_results": {"notes": ["Without the coupling, neither edge is a threefold level that lies clear of the other bands, so no split-off energy is given."]}, "run_times": {"this_property": ["r²SCAN single point, 2 runs (42 atoms): 9 s (30 k-points) and 23 s (112 k-points) on 16 vCPUs (Intel Xeon).", "r²SCAN single point with band energies, 3 runs (42 atoms, 30 k-points): from 14 s (bands at 60 k-points) to 22 s (bands at 111 k-points) on 16 vCPUs (Intel Xeon), summing to 53 s.", "r²SCAN+SOC single point with band energies (42 atoms, 30 k-points, with a search for the band edges over many further k-points): 34 s on 16 vCPUs (Intel Xeon).", "Together these used 32 vCPU-minutes."]}}